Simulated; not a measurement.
{"formula": "CaNiPdAl5", "space_group": "Imm2", "property": "plasma frequency and Fermi velocity", "method": {"name": "r²SCAN", "program": "The DFT code and BoltzTraP2 26.3.1", "known_error": "In our tests on 28 metals, its plasma frequencies missed the measured ones by 13% in the median and were mostly too high, most of all in the magnets Fe and FeSn, at 1.7 and 2.6 times the measured."}, "notes": ["BoltzTraP2 interpolated the bands from 645 irreducible k-points. The sums over the Fermi surface are at 300 K, without spin–orbit coupling. The plasma frequency is Drude's, unscreened. All electrons are taken to have one mean free path λ, which isn't calculated. Correlations that make electrons heavier are left out."], "structure": {"cell": {"a": 3.97, "b": 7.242, "c": 9.694}, "sites": [["Ca", "2a", 0, 0, 0], ["Ni", "2b", 0, 0.5, 0.2444], ["Pd", "2b", 0, 0.5, 0.7621], ["Al", "2b", 0, 0.5, 0.0098], ["Al", "4d", 0, 0.1819, 0.6625], ["Al", "4d", 0, 0.1976, 0.3498]], "relaxed_in": "r²SCAN", "starting_structure": "a calculated one from the Open Quantum Materials Database"}, "values": {"plasma_frequency_eV": 4.85, "rms_fermi_velocity_1e5_m_per_s": 7.15, "resistivity_times_mean_free_path_1e-16_ohm_m2": 16.0, "lowest_plasma_frequency_eV": 4.55, "highest_plasma_frequency_eV": 5.38, "resistivity_times_mean_free_path_along_best_axis_1e-16_ohm_m2": 13.3, "resistivity_times_mean_free_path_along_worst_axis_1e-16_ohm_m2": 18.0}, "ground_state": {"method": "r²SCAN", "program": "dft", "energy_above_hull_meV_per_atom": 47, "magnetic_order": "none"}, "notes_on_the_results": {"notes": ["The plasma frequency is 5.38 eV along a, 4.57 along b and 4.55 along c, with a root mean square of 4.85. On their own k-mesh, these sums have 0.31 states per eV and atom at the Fermi level.", "The resistivity times λ is 13.3 × 10⁻¹⁶ Ω m² along a, 17.5 along b and 18.0 along c, with a harmonic mean of 16.0."]}, "run_times": {"this_property": ["r²SCAN single point with band energies (8 atoms, 320 k-points, bands at 98 k-points): 25 s on 4 vCPUs (AMD EPYC).", "r²SCAN single point with band energies, 4 runs (8 atoms, 320 k-points): from 12 s (bands at 645 k-points) to 16 s (bands at 320 k-points) on 16 vCPUs (AMD EPYC), summing to 57 s.", "BoltzTraP2, band interpolation and Boltzmann transport, 3 runs (8 atoms): from 10 s (5 bands, 268 irreducible k-points) to 13 s (6 bands, 645 irreducible k-points) on 4 vCPUs (AMD EPYC), summing to 34 s.", "Together these used 19 vCPU-minutes."]}}